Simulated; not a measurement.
{"formula": "NdMoO4Br", "space_group": "P-1", "property": "electric field gradients and quadrupole couplings", "method": {"name": "r²SCAN", "program": "our DFT code", "known_error": "In our tests on 74 crystals, 83 quadrupole couplings of various elements lay typically 10% from the measured ones, and within 25% four times in five, though small ones can be far off."}, "notes": ["The gradients are for atoms at rest. Vzz is the tensor's principal value of largest size. A coupling is the size of eQVzz/h, for the isotope's tabulated quadrupole moment Q (Stone, IAEA, INDC(NDS)-0833, 2021). A site's number counts its element's sites in the structure's order.", "Any hyperfine field from the 4f moments of Nd is left out.", "The remaining notes are on the crystal's structure and ground state.", "Nd is calculated as trivalent, with its 4f electrons held in the core, so their moment and levels are left out. Its PAW file is pslibrary's, regenerated with an added f projector that was set by agreement with VASP.", "The gap in r²SCAN is usually too narrow, but the 4f levels that are left out, above all Pr's and Tb's, can really lie inside a wide gap, and make the real one narrower still."], "caution": "Some of these results are doubtful; see the notes after them.", "structure": {"cell": {"a": 6.975, "b": 7.435, "c": 11.295, "alpha": 106.49, "beta": 106.85, "gamma": 92.25}, "sites": [["Nd", "2i", 0.1032, 0.3577, 0.2319], ["Nd", "2i", 0.1428, 0.1256, 0.731], ["Mo", "2i", 0.2343, 0.8191, 0.1341], ["Mo", "2i", 0.2745, 0.5895, 0.6314], ["O", "2i", 0.109, 0.021, 0.1794], ["O", "2i", 0.1246, 0.6628, 0.1994], ["O", "2i", 0.1635, 0.7932, 0.6972], ["O", "2i", 0.1761, 0.7326, 0.9652], ["O", "2i", 0.1815, 0.509, 0.4612], ["O", "2i", 0.19, 0.4295, 0.7025], ["O", "2i", 0.4629, 0.3683, 0.3218], ["O", "2i", 0.4957, 0.8685, 0.2066], ["Br", "2i", 0.2449, 0.0338, 0.4827], ["Br", "2i", 0.3056, 0.288, 0.0196]], "relaxed_in": "r²SCAN", "starting_structure": "a calculated one from the Materials Project"}, "values": {"sites": {"Nd1": {"Vzz_1e21_V_per_m2": null}, "Nd2": {"Vzz_1e21_V_per_m2": null}, "Mo1": {"Vzz_1e21_V_per_m2": 8.44, "asymmetry": 0.06, "isotope": "95Mo", "quadrupole_coupling_size_MHz": 4.49, "highest_NQR_line_MHz": 1.35}, "Mo2": {"Vzz_1e21_V_per_m2": 7.97, "asymmetry": 0.35, "isotope": "95Mo", "quadrupole_coupling_size_MHz": 4.24, "highest_NQR_line_MHz": 1.24}, "O1": {"Vzz_1e21_V_per_m2": -3.52, "asymmetry": 0.72, "isotope": "17O", "quadrupole_coupling_size_MHz": 2.18, "highest_NQR_line_MHz": 0.603}, "O2": {"Vzz_1e21_V_per_m2": -3.32, "asymmetry": 0.71, "isotope": "17O", "quadrupole_coupling_size_MHz": 2.05, "highest_NQR_line_MHz": 0.57}, "O3": {"Vzz_1e21_V_per_m2": 3.06, "asymmetry": 0.86, "isotope": "17O", "quadrupole_coupling_size_MHz": 1.89, "highest_NQR_line_MHz": 0.513}, "O4": {"Vzz_1e21_V_per_m2": -2.27, "asymmetry": 0.94, "isotope": "17O", "quadrupole_coupling_size_MHz": 1.41, "highest_NQR_line_MHz": 0.376}, "O5": {"Vzz_1e21_V_per_m2": -2.95, "asymmetry": 0.9, "isotope": "17O", "quadrupole_coupling_size_MHz": 1.82, "highest_NQR_line_MHz": 0.49}, "O6": {"Vzz_1e21_V_per_m2": -2.82, "asymmetry": 0.89, "isotope": "17O", "quadrupole_coupling_size_MHz": 1.74, "highest_NQR_line_MHz": 0.469}, "O7": {"Vzz_1e21_V_per_m2": -2.6, "asymmetry": 0.79, "isotope": "17O", "quadrupole_coupling_size_MHz": 1.61, "highest_NQR_line_MHz": 0.441}, "O8": {"Vzz_1e21_V_per_m2": -2.71, "asymmetry": 0.84, "isotope": "17O", "quadrupole_coupling_size_MHz": 1.68, "highest_NQR_line_MHz": 0.456}, "Br1": {"Vzz_1e21_V_per_m2": 7.92, "asymmetry": 0.6, "Vzz_axis": "at 39° to its shortest bond (to Nd)", "isotope": "79Br", "quadrupole_coupling_size_MHz": 59.1, "highest_NQR_line_MHz": 31.3}, "Br2": {"Vzz_1e21_V_per_m2": 11.1, "asymmetry": 0.18, "Vzz_axis": "at 22° to its shortest bond (to Nd)", "isotope": "79Br", "quadrupole_coupling_size_MHz": 83.0, "highest_NQR_line_MHz": 41.7}}}, "ground_state": {"method": "r²SCAN", "program": "our DFT code", "energy_above_hull_meV_per_atom": 0, "magnetic_order_without_4f_moments": "none"}, "notes_on_the_results": {"notes": ["In 10²¹ V/m², Vzz comes out as +9.13 (asymmetry 0.82) at Nd1 and +8.55 (asymmetry 0.94) at Nd2. That isn't given as a value, since the 4f electrons are frozen as a round shell, which leaves out their own gradient.", "By Löwdin's projections, Br1's p orbital along the axis of Vzz holds 1.76 electrons, and the two across it 1.86 each on average; Br2's p orbital along the axis of Vzz holds 1.74 electrons, and the two across it 1.88 each on average. These counts move charge from anions to cations, so they compare only between sites with like neighbours, and to about 0.03 electron. In our tests an imbalance of under 0.2 electron followed the gradient poorly.", "Where the asymmetry is near 1, Vzz's sign and axis say little."]}, "run_times": {"this_property": ["Our DFT code, r²SCAN single point with electric field gradients (28 atoms, 96 k-points): 31 s on 16 vCPUs (AMD EPYC).", "Our DFT code, r²SCAN single point (28 atoms, 96 k-points): 36 s on 16 vCPUs (AMD EPYC).", "Together these used 18 vCPU-minutes."]}}